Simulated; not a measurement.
{"formula": "LaSc2Ir9", "space_group": "R-3m", "property": "orbital make-up of the electronic states", "method": {"name": "r²SCAN, with Löwdin's projections of the states", "program": "our DFT code", "known_error": "In our tests on 61 crystals, our DFT code and VASP agreed within 0.05 eV on a centre and 1 point on a share nine times in ten, but another choice of orbitals often changes a share by 10 to 60% of itself, and typically moves a centre by 0.1 eV, or by 0.3 for an early metal's d and 0.7 for a metal's p."}, "notes": ["Our DFT code projects the states on free atoms' orbitals, made orthogonal by Löwdin's method, and our own script averages over energy, so counts and shares are approximate.", "A shell's centre is the mean energy of the middle 80% of its filled states, over all its element's atoms, and its marks are the means around their 10% and 90% points. Its count includes its share of the bonds, so a formally empty shell has one too.", "Energies are from the Fermi level, and states are counted down to −12 eV, or −17 for La 5d and Sc 3d. A shell may have gaps between its marks, so its centre is a mean and needn't be a level. Weight in a distant band can pull a mark far out, and the centre too.", "Densities of states are of both spins, and are converged to about 5%, except beside narrow peaks and in dips. Those at the Fermi level are averaged over about 0.1 eV, so beside a steep edge they take in its tail.", "The rest of the states lies in shells that aren't named, such as most elements' outer s, or in no orbital, as between the atoms. Most metals' empty p shells aren't projected on, so their neighbours' counts and shares take in part of that weight.", "The d shells of La and Sc are wide enough to take in part of the neighbours' states, so their weight in the filled states and at the Fermi level can be too high.", "The f shell of La is empty in the free atom, so its count is mixed in from other states, and its weight in the filled states and at the Fermi level depends much on the projection.", "These states are calculated without spin–orbit coupling, which would split Ir 5d."], "structure": {"cell": {"a": 5.262, "c": 25.744}, "sites": [["La", "3a", 0, 0, 0], ["Sc", "6c", 0, 0, 0.1401], ["Ir", "3b", 0, 0, 0.5], ["Ir", "6c", 0, 0, 0.3343], ["Ir", "18h", 0.1648, 0.8352, 0.2485]], "relaxed_in": "r²SCAN", "starting_structure": "a calculated one from the Alexandria database"}, "values": {"filled_shells": {"La 5d": {"electrons_per_atom": 2.3, "centre_eV": -3.19, "lower_mark_eV": -6.1, "upper_mark_eV": -0.6}, "La 4f": {"electrons_per_atom": 0.2, "centre_eV": -2.04, "lower_mark_eV": -5.0, "upper_mark_eV": -0.3}, "Sc 3d": {"electrons_per_atom": 1.7, "centre_eV": -2.47, "lower_mark_eV": -5.2, "upper_mark_eV": -0.5}, "Ir 5d": {"electrons_per_atom": 7.9, "centre_eV": -3.23, "lower_mark_eV": -5.8, "upper_mark_eV": -0.6}}, "states_at_the_fermi_level_per_eV_per_atom": 1.12, "mean_states_per_eV_per_atom_in_ranges_from_the_fermi_level": {"−1.5 to 0 eV": 1.12, "−0.3 to 0 eV": 1.03, "0 to 0.3 eV": 0.86, "0 to 1.5 eV": 0.71}, "shares_at_the_fermi_level_percent": {"Ir 5d": 81, "Sc 3d": 6, "La 5d": 3, "La 4f": 1, "the rest": 8}, "states_at_the_fermi_level_per_eV_per_atom_of_its_element": {"La 5d": 0.45, "La 4f": 0.1, "Sc 3d": 0.43, "Ir 5d": 1.21}}, "ground_state": {"method": "r²SCAN", "program": "our DFT code", "energy_above_hull_meV_per_atom": 66, "magnetic_order": "none"}, "notes_on_the_results": {"notes": ["Within 1.5 eV of the Fermi level the density of states, per eV and atom and averaged over about 0.1 eV, is highest (1.38) at −0.65 eV. Within 1.5 eV of the Fermi level it is lowest (0.43) at +0.45 eV."]}, "run_times": {"this_property": ["Our DFT code, r²SCAN single point with density of states (12 atoms, 8×8×8 k-mesh, 15×15×15 k-mesh for the density of states): 52 s on 16 vCPUs (Intel Xeon)."]}}